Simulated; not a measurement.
{"formula": "MoO3", "space_group": "P2_1/c", "property": "elastic stiffness", "method": {"name": "r²SCAN, from the stresses under strains of about 1% with the atoms relaxed, at 0 K", "program": "dft", "known_error": "In our tests of r²SCAN on semiconductors and insulators without moments, the bulk modulus was typically 6% from the measured one (167 crystals), and the shear modulus 4%, mostly too high (57)."}, "notes": ["The constants are the independent ones, in Voigt's notation, with x along a and y in the plane of a and b.", "The first three moduli are a polycrystal's, as Hill's means of Reuss's and Voigt's bounds, and they give the sound speeds and the Debye temperature. The hydrostatic bulk modulus is a single crystal's, in the limit of zero pressure. The minimum conductivity is Cahill's estimate of what vibrations alone would carry in the same solid fully disordered, at high temperature, and isn't the crystal's.", "An elastically stable crystal can still have unstable vibrations.", "The remaining notes are on the crystal's structure and ground state.", "The gap in r²SCAN is typically 20 to 30% too narrow, by our tests."], "values": {"bulk_modulus_GPa": 33.9, "shear_modulus_GPa": 42.2, "young_modulus_GPa": 89.5, "poisson_ratio": 0.06, "elastically_stable": true, "elastic_constants_GPa": {"C11": 139, "C12": 9.6, "C13": 5.2, "C22": 74.9, "C23": 15.0, "C33": 62.3, "C44": 36.3, "C55": 47.6, "C66": 58.4, "C15": 11.5, "C25": 18.2, "C35": 10.8, "C46": -4.0}, "density_g_per_cm3": 4.46, "hydrostatic_bulk_modulus_GPa": 30.5, "bulk_modulus_bounds_GPa": [30.5, 37.4], "shear_modulus_bounds_GPa": [39.5, 44.9], "universal_anisotropy_index": 0.91, "bulk_over_shear_modulus": 0.8, "young_moduli_along_x_y_z_GPa": [136, 65.8, 58.1], "linear_compressibilities_along_x_y_z_per_TPa": [6.59, 11.9, 14.3], "longitudinal_sound_speed_km_per_s": 4.5, "transverse_sound_speed_km_per_s": 3.08, "mean_sound_speed_km_per_s": 3.35, "debye_temperature_K": 420, "minimum_lattice_thermal_conductivity_W_per_m_K": 1.1}, "measured": ["Measured on MoO3 (Pnma): Debye temperature 340 K (calorimetric, specific heat).", "Measured on MoO3 (orthorhombic, Pnma): density 4.69 g/cm³.", "Measured on MoO3 (orthorhombic, Pnma): density 4.71 g/cm³."], "structure": {"cell": {"a": 7.19, "b": 7.621, "c": 10.529, "beta": 131.95}, "sites": [["Mo", "4e", 0.0381, 0.0437, 0.2871], ["Mo", "4e", 0.4582, 0.5352, 0.7084], ["O", "4e", 0.0226, 0.239, 0.7297], ["O", "4e", 0.2074, 0.0135, 0.9976], ["O", "4e", 0.2139, 0.0536, 0.5039], ["O", "4e", 0.2838, 0.5354, 0.2831], ["O", "4e", 0.2859, 0.5361, 0.7879], ["O", "4e", 0.4901, 0.7389, 0.2074]], "relaxed_in": "r²SCAN", "starting_structure": "a calculated one from the Materials Project"}, "ground_state": {"method": "r²SCAN", "program": "dft", "energy_above_hull_meV_per_atom": 0, "magnetic_order": "none"}, "run_times": {"this_property": ["r²SCAN relaxation in a fixed cell for the elastic constants, 9 runs (32 atoms, 48 k-points): from 53 s to 5.3 min (both of those: 8 steps) on 16 vCPUs (AMD EPYC), summing to 15 min."]}}